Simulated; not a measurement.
{"formula": "NiMo6Te8", "space_group": "P1", "property": "plasma frequency and Fermi velocity", "method": {"name": "r²SCAN", "program": "The DFT code and BoltzTraP2 26.3.1", "known_error": "In our tests on 28 metals, its plasma frequencies missed the measured ones by 13% in the median and were mostly too high, most of all in the magnets Fe and FeSn, at 1.7 and 2.6 times the measured."}, "notes": ["BoltzTraP2 interpolated the bands from 2164 irreducible k-points. The sums over the Fermi surface are at 300 K, without spin–orbit coupling. The plasma frequency is Drude's, unscreened. All electrons are taken to have one mean free path λ, which isn't calculated. Correlations that make electrons heavier are left out."], "caution": "Some of these results are doubtful; see the notes after them.", "structure": {"cell": {"a": 7.161, "b": 7.171, "c": 7.247, "alpha": 90.98, "beta": 95.12, "gamma": 89.98}, "sites": [["Ni", "1a", 0, 0, 0], ["Mo", "1a", 0.4273, 0.4973, 0.0393], ["Mo", "1a", 0.5906, 0.6224, 0.7451], ["Mo", "1a", 0.636, 0.8321, 0.0735], ["Mo", "1a", 0.7239, 0.3222, 0.9189], ["Mo", "1a", 0.7665, 0.5152, 0.2391], ["Mo", "1a", 0.9298, 0.6439, 0.9527], ["Te", "1a", 0.0774, 0.3253, 0.1291], ["Te", "1a", 0.2816, 0.8263, 0.8748], ["Te", "1a", 0.3817, 0.3061, 0.7107], ["Te", "1a", 0.4484, 0.6976, 0.3649], ["Te", "1a", 0.5653, 0.1919, 0.2339], ["Te", "1a", 0.7606, 0.9643, 0.7418], ["Te", "1a", 0.906, 0.4521, 0.6227], ["Te", "1a", 0.9656, 0.8467, 0.2985]], "relaxed_in": "r²SCAN", "starting_structure": "a calculated one from the Materials Project"}, "values": {"plasma_frequency_eV": 0.74, "rms_fermi_velocity_1e5_m_per_s": 1.64, "resistivity_times_mean_free_path_1e-16_ohm_m2": 160, "lowest_plasma_frequency_eV": 0.51, "highest_plasma_frequency_eV": 0.99, "resistivity_times_mean_free_path_along_best_axis_1e-16_ohm_m2": 96.7, "resistivity_times_mean_free_path_along_worst_axis_1e-16_ohm_m2": 280}, "ground_state": {"method": "r²SCAN", "program": "dft", "energy_above_hull_meV_per_atom": 0, "magnetic_order": "none"}, "notes_on_the_results": {"notes": ["The plasma frequency is 0.99 eV at 22° from [01−1], 0.64 at 17° from [10−1] and 0.51 at 16° from [111], with a root mean square of 0.74. On their own k-mesh, these sums have 0.19 states per eV and atom at the Fermi level.", "The resistivity times λ is 96.7 × 10⁻¹⁶ Ω m² at 21° from [01−1], 207 at 19° from [10−1] and 280 at 16° from [111], with a harmonic mean of 160.", "In this method it has few carriers, whose number rests on a slight overlap of the bands, so these figures are only rough."]}, "run_times": {"this_property": ["r²SCAN single point with band energies, 8 runs (15 atoms, 128 k-points): from 46 s (bands at 101 k-points) to 3.0 min (bands at 1,082 k-points) on 16 vCPUs (AMD EPYC), summing to 15 min.", "BoltzTraP2, band interpolation and Boltzmann transport, 4 runs (15 atoms, 6 bands): from 2 s (101 irreducible k-points) to 24 s (2,164 irreducible k-points) on 4 vCPUs (AMD EPYC), summing to 31 s.", "Together these used 3.9 vCPU-hours."]}}